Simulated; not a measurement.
{"formula": "La5Co2Ga", "space_group": "I4/mcm", "property": "relaxed structure and formation energy", "method": {"name": "r²SCAN", "program": "dft", "known_error": "On magnetic metals in our tests, it missed measured formation enthalpies by 0.08 eV per atom and volumes by 2% on average. Its competing phases and elements may have used any of our builds. Put on one zero, their energies agreed within 0.13 meV per atom in nine of ten, but about one magnetic run in fifty ended in another state."}, "notes": ["A learned potential took the relaxation's first steps, and DFT finished it. No distortion of lower symmetry was looked for, except any that an order of spins or orbitals brings, so the crystal may be unstable against one.", "The hull is built from a list of measured and predicted phases of these elements, in the same method. Most of those were relaxed by a learned potential and then loosely by DFT, which in a few left the potential's cell as it was.", "In our tests the cohesive energies of 22 transition metals missed by 0.4 eV per atom on average, and a compound carries its elements' errors in proportion.", "The states at the Fermi level are averaged over about 0.1 eV.", "A label such as La1 counts that element's sites, in the structure's order.", "The formation energy is relative to double hcp La, ferromagnetic fcc Co (lower in r²SCAN than its usual form) and α-Ga.", "Our list of phases has no other structure of this formula, so none was compared.", "r²SCAN puts the magnetic metals Cr, Fe and Co too low in energy beside many of their compounds, so one that has been made can seem unstable, most of all where that element is among its competing phases. In our tests, the formation energies of CoSb, Co₂P, Zr₂Co, HfCo₂, FeGe, FeSi and Cr₃Si lay about 0.1 to 0.2 eV per atom above measured ones, but those of Pt's alloys with Cr or Fe (CrPt₃, FePt, FePt₃ and Fe₃Pt) lay about as far below.", "r²SCAN can give a metal moments that are too large, or that the real one lacks, and can choose the wrong order."], "structure": {"cell": {"a": 8.005, "c": 13.36}, "sites": [["La", "4c", 0, 0, 0], ["La", "16l", 0.1604, 0.6604, 0.1389], ["Co", "8h", 0.3677, 0.8677, 0], ["Ga", "4a", 0, 0, 0.25]], "relaxed_in": "r²SCAN", "before_relaxation": {"source": "a calculated one from the Alexandria database", "space_group": "I4/mcm", "cell": {"a": 7.874, "c": 13.651}, "sites": [["La", "4c", 0, 0, 0], ["La", "16l", 0.162, 0.662, 0.1358], ["Co", "8h", 0.3688, 0.8688, 0], ["Ga", "4a", 0, 0, 0.25]]}}, "values": {"formation_energy_eV_per_atom": -0.153, "energy_above_hull_meV_per_atom": 75, "cohesive_energy_eV_per_atom": 4.15, "band_gap_eV": 0.0, "states_at_fermi_level_per_eV_per_atom": 0.73, "unenhanced_sommerfeld_coefficient_mJ_per_K2_per_mol_of_atoms": 1.72, "density_g_per_cm3": 6.84, "volume_Å3_per_atom": 26.76, "magnetic_order": "antiferromagnetic", "kind_of_order_is_decided_in_this_method": true, "net_moment_μB_per_formula_unit": 0.0, "dimensions_of_bonding": 3, "is_polar": false, "nearest_neighbours_Å": {"La–Co": 2.99, "La–Ga": 3.34}, "neighbours": {"La1": "4 Co at 3.13 Å, 2 Ga at 3.34 Å and 8 La at 3.53 Å", "La2": "3 Co (1 at 2.99 and 2 at 3.00 Å), 2 Ga at 3.35 Å and 7 La at 3.53 to 3.93 Å", "Co": "8 La (2 at 2.99, 4 at 3.00 and 2 at 3.13 Å) and 1 Co at 3.00 Å", "Ga": "10 La (2 at 3.34 and 8 at 3.35 Å)"}, "lowest_mixture_of_other_formulas": [{"formula": "La8CoGa3", "space_group": "P6_3mc", "share_of_atoms": 0.5, "formation_energy_eV_per_atom": -0.391, "structure_is_by_analogy": true}, {"formula": "LaCo", "space_group": "P6_3/mmc", "share_of_atoms": 0.361, "formation_energy_eV_per_atom": -0.07, "structure_is_from": "our own calculations"}, {"formula": "La4Co", "space_group": "I4_1/amd", "share_of_atoms": 0.139, "formation_energy_eV_per_atom": -0.05, "structure_is_from": "Alexandria"}], "energy_above_that_mixture_meV_per_atom": 75}, "notes_on_the_results": {"notes": ["The relaxed crystal is itself among the listed phases, one from Alexandria."]}, "run_times": {"relaxation_and_ground_state": ["The learned potential PET-OMat, first guess at the structure, which DFT may not use (16 atoms): 7 s on 4 vCPUs (AMD EPYC).", "r²SCAN single point, 3 runs (16 atoms): from 16 s (75 k-points, light settings) to 38 s (75 k-points, spin-polarised, light settings) on 4 vCPUs (AMD EPYC), summing to 87 s.", "r²SCAN single point, 12 runs (spin-polarised): from 14 s (16 atoms, 75 k-points, light settings) to 49 s (16 atoms, 245 k-points) on 16 vCPUs (AMD EPYC), summing to 6.2 min.", "r²SCAN relaxation, 2 runs (spin-polarised): 49 s (16 atoms, 5×5×5 k-mesh, 5 steps) and 68 s (32 atoms, 75 k-points, 6 steps) on 16 vCPUs (AMD EPYC).", "r²SCAN single point with band energies (32 atoms, 100 k-points, bands at 39 k-points, spin-polarised): 97 s on 16 vCPUs (AMD EPYC).", "Together these used 2.7 vCPU-hours."]}}